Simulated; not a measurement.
{"formula": "C10H13NO", "space_group": "P2_1", "property": "Bader charges", "method": {"name": "r²SCAN+rVV10, with Bader's analysis of the density", "program": "our DFT code", "known_error": "In our tests on over 100 crystals, our DFT code's and VASP's mean charges of an element differed by 0.01 e in the median, and by about 0.3 e at most, in perchlorates, where our DFT code's match a calculation with all the electrons."}, "notes": ["Sites are numbered by element in the order of the structure's list, and are given only where an element's atoms differ by 0.05 e or more.", "A Bader charge is not an oxidation state: in a salt it's usually smaller, and in an alloy it also counts how the atoms share the space.", "Our own script averages the atoms' charges, and gives any maximum of the density on a bond between two like atoms of a non-metal or metalloid to those atoms.", "The remaining notes are on the crystal's structure and ground state.", "In a crystal of molecules, the gap in r²SCAN+rVV10 was typically 35 to 45% narrower than by G₀W₀ in our tests."], "values": {"mean_charges_e": {"C": 0.16, "H": 0.07, "O": -1.26, "N": -1.31}, "charges_of_unlike_sites_e": {"C1": -0.03, "C2": -0.05, "C3": -0.04, "C4": -0.03, "C5": -0.02, "C6": -0.05, "C7": -0.03, "C8": 0.4, "C9": -0.04, "C10": 1.51, "H1": 0.03, "H2": 0.05, "H3": 0.07, "H4": 0.01, "H5": 0.06, "H6": 0.49, "H7": 0.02, "H8": 0.01, "H9": 0.02, "H10": 0.01, "H11": 0.06, "H12": 0.08, "H13": 0.04}, "mean_basin_volumes_Å3": {"C": 10.1, "H": 6.5, "O": 16.6, "N": 13.1}}, "structure": {"cell": {"a": 4.968, "b": 9.931, "c": 9.386, "beta": 105.72}, "sites": [["C", "2a", 0.0309, 0, 0.0855], ["C", "2a", 0.1196, 0.9005, 0.1919], ["C", "2a", 0.1345, 0.0036, 0.9621], ["C", "2a", 0.185, 0.4327, 0.4412], ["C", "2a", 0.2893, 0.6177, 0.6338], ["C", "2a", 0.3168, 0.8053, 0.1763], ["C", "2a", 0.3294, 0.9085, 0.9454], ["C", "2a", 0.3438, 0.5632, 0.4925], ["C", "2a", 0.4221, 0.8104, 0.0526], ["C", "2a", 0.4307, 0.7014, 0.2914], ["H", "2a", 0.0402, 0.9506, 0.5846], ["H", "2a", 0.0402, 0.8989, 0.2887], ["H", "2a", 0.0665, 0.0808, 0.8788], ["H", "2a", 0.0665, 0.6384, 0.6169], ["H", "2a", 0.1185, 0.5752, 0.9013], ["H", "2a", 0.0591, 0.6906, 0.3453], ["H", "2a", 0.2413, 0.3556, 0.5269], ["H", "2a", 0.2312, 0.3943, 0.3413], ["H", "2a", 0.3561, 0.5445, 0.7231], ["H", "2a", 0.4047, 0.711, 0.6681], ["H", "2a", 0.4109, 0.9133, 0.8494], ["H", "2a", 0.4225, 0.2372, 0.9573], ["H", "2a", 0.4323, 0.0462, 0.4897], ["O", "2a", 0.3308, 0.1546, 0.6923], ["N", "2a", 0.2652, 0.6646, 0.3762]], "relaxed_in": "r²SCAN+rVV10", "starting_structure": "a measured one from the Crystallography Open Database"}, "ground_state": {"method": "r²SCAN+rVV10", "program": "our DFT code", "energy_above_hull_meV_per_atom": 112, "magnetic_order": "none"}, "notes_on_the_results": {"notes": ["The basins leave out 3% of the cell, where the density is under 0.001 electrons per bohr³.", "The remaining notes are on the crystal's structure and ground state.", "Its volume ends 6% smaller than in the measured structure from which it began. The calculation leaves out thermal and zero-point expansion."]}, "run_times": {"this_property": ["Our DFT code, r²SCAN+rVV10 single point with Bader charges (50 atoms, 96 k-points): 42 s on 16 vCPUs (Intel Xeon)."]}}